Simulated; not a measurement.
{"formula": "BaCuPaS4", "space_group": "P2_1/m", "property": "Bader charges", "method": {"name": "r²SCAN, with Bader's analysis of the density", "program": "our DFT code", "known_error": "In our tests on over 100 crystals, our DFT code's and VASP's mean charges of an element differed by 0.01 e in the median, and by about 0.3 e at most, in perchlorates, where our DFT code's match a calculation with all the electrons."}, "notes": ["Sites are numbered by element in the order of the structure's list, and are given only where an element's atoms differ by 0.05 e or more.", "A Bader charge is not an oxidation state: in a salt it's usually smaller, and in an alloy it also counts how the atoms share the space.", "Our own script averages the atoms' charges, and gives any maximum of the density on a bond between two like atoms of a non-metal or metalloid to those atoms.", "The values leave out spin–orbit coupling.", "The remaining notes are on the crystal's structure and ground state.", "Few compounds of Pa have been made, so a missing competing phase is likelier than usual.", "r²SCAN puts Cu's and Ag's filled d levels too high, so such a compound's gap is typically 0.6 to 1.1 eV too narrow, and can close.", "With spin–orbit coupling a gap in r²SCAN is usually too narrow, so it needn't be nearer the real one than the gap without."], "structure": {"cell": {"a": 6.252, "b": 6.472, "c": 8.526, "beta": 109.34}, "sites": [["Ba", "2e", 0.2457, 0.25, 0.0565], ["Cu", "2e", 0.7782, 0.25, 0.6736], ["Pa", "2e", 0.2347, 0.25, 0.5582], ["S", "2e", 0.5411, 0.25, 0.4122], ["S", "2e", 0.5802, 0.25, 0.8516], ["S", "4f", 0.0296, 0.5142, 0.709]], "relaxed_in": "r²SCAN", "starting_structure": "a calculated one from the Alexandria database"}, "values": {"mean_charges_e": {"Ba": 1.52, "Cu": 0.48, "Pa": 2.32, "S": -1.08}, "charges_of_unlike_sites_e": {"S1": -1.05, "S2": -1.16, "S3": -1.06}, "mean_basin_volumes_Å3": {"Ba": 26.8, "Cu": 12.1, "Pa": 18.9, "S": 26.2}}, "ground_state": {"method": "r²SCAN", "program": "our DFT code", "energy_above_hull_meV_per_atom": 0, "magnetic_order": "none"}, "run_times": {"this_property": ["Our DFT code, r²SCAN single point with Bader charges (14 atoms, 120 k-points): 1.7 min on 4 vCPUs (Intel Xeon)."]}}